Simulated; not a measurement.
{"formula": "ZnSe", "space_group": "F-43m", "property": "point defect", "of": {"defect": "interstitial Ti"}, "method": {"name": "r²SCAN supercell at one k-point, searched from several starting structures in PBEsol, relaxed in VASP, given its energies by single points in our DFT code, corrected for its size, and set against HSE06's band edges, with VASP's changes of energy in a larger supercell of 128 atoms", "program": "VASP 6.6.1 for the supercells' structures, with our DFT code for their energies, our DFT code for the band edges and the permittivity, and pydefect 0.10.1 for the correction", "known_error": "Twenty-nine levels of Ti to Cu, nearly all in tetrahedral semiconductors, were 0.2 eV from measured ones on average, but both in gaps of over 3.5 eV were 0.8 too high; formation energies were 0.5 eV off for Schottky and Frenkel pairs, nearly all in halides, and a like calculation of neutral oxygen vacancies was 0.8 eV off; those tests had no larger supercell. All those tests but the oxygen vacancies' had VASP's energies for the supercells, and not our DFT code's. The cells weren't relaxed again in our DFT code, which would usually change the energies only slightly. A capture's relaxation and emission peak are more sensitive to that."}, "notes": ["The remaining notes are on the crystal's structure and ground state.", "The gap in r²SCAN is typically 20 to 30% too narrow, by our tests."], "caution": "Some of these results are doubtful; see the notes after them.", "values": {"host_band_gap_eV": 2.42, "stable_charges": [4, 3, 2, 1, 0], "further_charges_may_be_stable": true, "transition_levels": [{"charges": "+4/+3", "above_valence_band_eV": 0.16, "below_conduction_band_eV": 2.25}, {"charges": "+3/+2", "above_valence_band_eV": 0.24, "below_conduction_band_eV": 2.18}, {"charges": "+2/+1", "above_valence_band_eV": 1.41, "below_conduction_band_eV": 1.0}, {"charges": "+1/0", "above_valence_band_eV": null, "below_conduction_band_eV": null}], "formation_energy_with_fermi_level_at_valence_band_top_eV": {"+4": -0.75, "+3": -0.58, "+2": -0.34, "+1": 1.07, "0": null}, "formation_energy_with_fermi_level_in_mid_gap_eV": 2.07, "growth_for_these_energies": {"favours_the_defect": "most", "chemical_potentials_from_elements_at_0_K_eV": {"Ti": -0.94}, "in_equilibrium_with": ["solid Ti₃Se₄ from the Materials Project", "solid TiZn₁₆ from the Materials Project"]}, "unpaired_electrons": {"+4": 0, "+3": 1, "+2": 2, "+1": 3}, "capture_of_a_carrier": {"charge_before": 1, "captures": "hole", "zero_phonon_line_eV": 1.41, "relaxation_energy_eV": 0.28, "mean_phonon_energy_meV": 24, "huang_rhys_factor": null, "classical_barrier_to_nonradiative_capture_eV": null, "emission_peak_if_radiative_eV": 1.14, "emission_width_at_300_K_eV": 0.29}}, "structure": {"cell": {"a": 5.666}, "sites": [["Zn", "4a", 0, 0, 0], ["Se", "4c", 0.25, 0.25, 0.25]], "relaxed_in": "r²SCAN", "starting_structure": "a measured one from the Crystallography Open Database"}, "ground_state": {"method": "r²SCAN", "program": "our DFT code", "energy_above_hull_meV_per_atom": 0, "magnetic_order": "none"}, "notes_on_the_results": {"notes": ["Charges from +4 to −2 were calculated, in a supercell of 54 atoms whose images lie 12.0 Å apart. There, at one mean-value k-point, away from Γ, VASP relaxed 27 defect structures with PBEsol, and then, with r²SCAN, the best at each charge that the defect held. A relaxation stops, often at its first step in the second functional, once it is predicted to gain under 4 meV more in the first or 8 meV in the second, and that gain is counted. One that runs out of steps may have up to 50 meV left. The size correction (after Kumagai and Oba) uses a static permittivity of 9.5.", "Aligned by the mean electrostatic potential, HSE06's valence-band top lies 0.33 eV below r²SCAN's, and its conduction-band bottom 0.22 eV above r²SCAN's, whose gap is 1.86 eV with the supercell's settings. Unless it is said below, a deep level stays put while those edges move, so its depth changes by that edge's shift.", "The formation energies and levels are from single points in our DFT code with r²SCAN, at the same k-point, on the structures that VASP relaxed: the perfect cell's and the defect's at charges of +4, +3, +2, +1, 0, −1 and −2. The elements' energies are our DFT code's too, as the chemical potentials are. The structures, the spins, the orbitals that decide which states count, the band masses, the changes in the larger supercell and the relaxation that follows a capture are VASP's. So are r²SCAN's own gap and band edges above.", "With r²SCAN, VASP also relaxed the states that are stable or nearly so in a larger supercell, of 128 atoms whose images lie 16.0 Å apart, and corrected them likewise. That changed their energies by −0.23 eV at +4, −0.10 eV at +3, −0.04 eV at +2 and −0.01 eV at +1. The results include those changes, while the structures, the relaxation that follows a capture and any other state's energy are the first cell's. Counting from the valence-band top, the first cell alone gave (+4/+3) at 0.03 eV; (+3/+2) at 0.18 eV; (+2/+1) at 1.38 eV; (+1/0) not settled. A still larger cell might move (+4/+3) by up to as much again, either way.", "The level (+1/0) isn't given: a further electron may well be held like the one before it, but this method can't show how deeply. It isn't known whether the defect can turn negative.", "At a charge of +4, it has 4 Se at 2.39 Å. At a charge of +3, with one unpaired electron and 95% of the atoms' spin on one Ti, it has 4 Se at 2.43 to 2.50 Å. At a charge of +2, with two unpaired electrons and 91% of the atoms' spin on one Ti, it has 4 Zn at 2.69 to 2.74 Å and 6 Se at 2.76 to 2.82 Å. At a charge of +1, with three unpaired electrons and 83% of the atoms' spin on one Ti, it has 4 Zn at 2.64 to 2.68 Å and 6 Se at 2.84 Å.", "From its element at 0 K, whatever else that would form, it costs 0.94 eV less.", "At a charge of +1 the defect can capture a hole from the valence-band top, which frees 1.41 eV. The atoms then move, by 1.7 amu^½ Å in mass-weighted distance, and give 0.28 eV to phonons, so the emission peaks at 1.14 eV. Of that relaxation, 0.13 eV is the correction for the cell's size, mostly for the ions' polarisation beyond it. The motion and its forces are only those within the cell. By the forces that set off that motion, the phonons' mean energy is 24 meV. That makes the band 0.19 eV wide at half its height in the cold, and 0.29 eV at 300 K. The classical barrier to capture and the Huang–Rhys factor are too sensitive to the small forces that were left on the initial structure to be given. Any error in HSE06's gap passes into these energies. Stiff modes rule the phonons' mean energy, so a Huang–Rhys factor made from it would be a lower bound. This isn't the light of a transition within Ti's own d or f shells, which wasn't calculated. In our tests in GaN, this method's emission peaks were 0.15 to 0.9 eV too low.", "Where Ti has a partly filled d or f shell, its levels are less sure, since r²SCAN misplaces such a shell. At a charge of 0 a state with two unpaired electrons lay lowest in PBEsol, but had some of its charge in a band. So the one that was kept, with no unpaired electrons, may be an excited state, and that charge more stable than it seems. That near the valence-band top, and at so high a charge, (+4/+3) and (+3/+2) may not lie in the gap at all, given the error of the correction for the cell's size.", "These further numbers aren't settled. By r²SCAN's own states, at +4, +3, +2, +1, 0, −1 and −2, (+1/0) lies 1.32 eV inside the conduction band.", "These numbers aren't settled, and are only for information. With the Fermi level at the valence-band top, the formation energy came out at 3.46 eV or less at a charge of 0. A bound isn't a run's energy, but that of the next charge with a weakly bound carrier added.", "With the Fermi level at the valence-band top, the formation energy is 7.47 eV at a charge of −1 and 11.14 eV at −2. By these runs those charges are never stable, and in a larger cell the defect may not keep them.", "With the Fermi level less than 0.19 eV above the valence-band top its energy is below zero, so it would form until it had pushed the Fermi level back.", "The size correction reaches 3.4 eV in the first supercell, so the energy at a charge of +4 and +3 is less sure. The level (+4/+3) lies inside r²SCAN's own valence band, and would leave the gap if it moved with that edge to HSE06's. The level (+3/+2) lies inside r²SCAN's own valence band, and would leave the gap if it moved with that edge to HSE06's. The charge +3 is stable by only 0.04 eV, which is within this method's error, so it may not be stable at all. Each charge's spin was chosen at a k-point that splits degenerate levels, and in PBEsol unless another came close there, so a higher one may be the true one. Only its likeliest places were calculated, so a lower one may have been missed. Only the nearest neighbours are listed, so longer bonds may be left out. HSE06 often makes so wide a gap too narrow, by a few tenths of an eV or, in the widest, by over 2 eV, so levels may lie further from one edge or both than is given, and one just inside the true gap may be missed. The edges' error also passes into the formation energies of charged states, and of those with a shallow or localised carrier."]}, "run_times": {"this_property": ["Our DFT code, r²SCAN single point, 9 runs: from 4 s (2 atoms, 6×6×6 k-mesh) to 2.5 min (55 atoms, 1 k-point, spin-polarised, charged cell) on 4 vCPUs (Intel Xeon), summing to 9.1 min.", "Our DFT code, HSE06 single point (2 atoms, 6×6×6 k-mesh): 4 s on 16 vCPUs (Intel Xeon).", "Our DFT code, r²SCAN single point with band energies (2 atoms, 7×7×7 k-mesh, bands at 4 k-points): 4 s on 4 vCPUs (Intel Xeon).", "Our DFT code, r²SCAN DFPT Γ-point phonons, permittivity and Born charges with their ground state (2 atoms, 7×7×7 k-mesh, 10×10×10 k-mesh for the density and further k-points of its own for the field's response): 21 s on 4 vCPUs (Intel Xeon).", "pydefect, finite-size charge corrections, 36 runs: 1 to 3 s each on 4 vCPUs, summing to 74 s.", "Its runs, timed or not, include those on the perfect crystal, and any on an element, but not those behind its hull of competing phases."]}}